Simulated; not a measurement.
{"formula": "Sr2GaBi5", "space_group": "I4mm", "property": "plasma frequency and Fermi velocity", "method": {"name": "r²SCAN+rVV10", "program": "The DFT code and BoltzTraP2 26.3.1", "known_error": "In our tests on 28 metals, its plasma frequencies missed the measured ones by 13% in the median and were mostly too high, most of all in the magnets Fe and FeSn, at 1.7 and 2.6 times the measured."}, "notes": ["BoltzTraP2 interpolated the bands from 520 irreducible k-points. The sums over the Fermi surface are at 300 K, without spin–orbit coupling. The plasma frequency is Drude's, unscreened. All electrons are taken to have one mean free path λ, which isn't calculated. Correlations that make electrons heavier are left out."], "structure": {"cell": {"a": 6.891, "c": 10.437}, "sites": [["Sr", "4b", 0, 0.5, 0], ["Ga", "2a", 0, 0, 0.0599], ["Bi", "2a", 0, 0, 0.5037], ["Bi", "8c", 0.2485, 0.2485, 0.2504]], "relaxed_in": "r²SCAN+rVV10", "starting_structure": "a calculated one from the Alexandria database"}, "values": {"plasma_frequency_eV": 5.34, "rms_fermi_velocity_1e5_m_per_s": 7.88, "resistivity_times_mean_free_path_1e-16_ohm_m2": 14.9, "lowest_plasma_frequency_eV": 4.29, "highest_plasma_frequency_eV": 5.79, "resistivity_times_mean_free_path_along_best_axis_1e-16_ohm_m2": 12.8, "resistivity_times_mean_free_path_along_worst_axis_1e-16_ohm_m2": 22.4}, "ground_state": {"method": "r²SCAN+rVV10", "program": "dft", "energy_above_hull_meV_per_atom": 87, "magnetic_order": "none"}, "notes_on_the_results": {"notes": ["The plasma frequency is 5.79 eV in the ab plane and 4.29 along c, with a root mean square of 5.34. On their own k-mesh, these sums have 0.54 states per eV and atom at the Fermi level.", "The resistivity times λ is 12.8 × 10⁻¹⁶ Ω m² in the ab plane and 22.4 along c, with a harmonic mean of 14.9."]}, "run_times": {"this_property": ["r²SCAN+rVV10 single point with band energies (8 atoms, 200 k-points, bands at 40 k-points): 24 s on 4 vCPUs (AMD EPYC).", "r²SCAN+rVV10 single point with band energies, 6 runs (8 atoms, 200 k-points): from 13 s (bands at 84 k-points) to 27 s (bands at 320 k-points) on 16 vCPUs (AMD EPYC), summing to 2.3 min.", "BoltzTraP2, band interpolation and Boltzmann transport, 4 runs (8 atoms, 6 bands): from 9 s (40 irreducible k-points) to 11 s (84 irreducible k-points) on 4 vCPUs (AMD EPYC), summing to 39 s.", "Together these used 41 vCPU-minutes."]}}